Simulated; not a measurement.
{"formula": "Ag2FeGaO4", "space_group": "P-3m1", "property": "dielectric response", "method": {"name": "r²SCAN+U (U = 2.5 eV on Fe) finite displacements for the vibrations and the Born charges, by forces and Berry phases, and HSE06 perturbation theory for the electronic permittivity, at 0 K, in its magnetic order and averaged over that order's domains", "program": "dft", "known_error": "In our tests of this method on magnetic insulators in which HSE06 gave a value, most of them with a U, the electronic permittivity was typically 5% from the measured one (12 crystals, whose mean errors reached 10%), and the static one typically 7% (15, many measured at room temperature, whose mean errors reached 21%)."}, "notes": ["Perturbation theory here doesn't take r²SCAN with spin, so the electronic permittivity is HSE06's, on the same structure.", "The indices and the reflectance, at normal incidence, hold well below the gap and above the vibrations, and the polarisability is by Clausius and Mossotti's relation. A single permittivity is a mean over directions, and the single index and the reflectance follow from the mean electronic permittivity. The principal indices are listed lowest first, and the birefringence is their spread.", "Tensors have x along a and y in the plane of a and b, and a Born tensor is that of the atom at its site's listed position, with a row for each direction of the field. An element's sites are numbered in the structure's order.", "The listed frequencies are harmonic, at Γ and transverse, with each degenerate set given once. Stability away from Γ wasn't calculated.", "The remaining notes are on the crystal's structure and ground state.", "In our tests on oxides, the gap in r²SCAN with a U missed measured ones by 0.5 eV on average, and was about as often too wide as too narrow.", "r²SCAN+U can choose the wrong magnetic order, or give one to a crystal that really has none."], "caution": "Some of these results are doubtful; see the notes after them.", "structure": {"cell": {"a": 3.012, "c": 12.442}, "sites": [["Ag", "2d", "1/3", "2/3", 0.2512], ["Fe", "1a", 0, 0, 0], ["Ga", "1b", 0, 0, 0.5], ["O", "2d", "1/3", "2/3", 0.0834], ["O", "2d", "1/3", "2/3", 0.4201]], "relaxed_in": "r²SCAN+U (U = 2.5 eV on Fe)", "starting_structure": "a calculated one from the Open Quantum Materials Database"}, "values": {"static_permittivity": 11.8, "electronic_permittivity": 5.6, "ionic_permittivity": 6.17, "refractive_index": 2.37, "principal_refractive_indices": [2.287, 2.405, 2.405], "birefringence": 0.118, "reflectance_below_the_gap": 0.165, "electronic_polarisability_Å3_per_formula_unit": 14.1, "static_permittivity_tensor": [[13.5, 0, 0], [0, 13.5, 0], [0, 0, 8.2]], "electronic_permittivity_tensor": [[5.78, 0, 0], [0, 5.78, 0], [0, 0, 5.23]], "born_charges_e": [{"site": "Ag", "mean": 1.13, "tensor": [[0.72, 0, 0], [0, 0.72, 0], [0, 0, 1.96]]}, {"site": "Fe", "mean": 3.54, "tensor": [[4.15, 0, 0], [0, 4.15, 0], [0, 0, 2.33]]}, {"site": "Ga", "mean": 3.38, "tensor": [[3.47, 0, 0], [0, 3.47, 0], [0, 0, 3.19]]}, {"site": "O1", "mean": -2.29, "tensor": [[-2.43, 0, 0], [0, -2.43, 0], [0, 0, -2.03]]}, {"site": "O2", "mean": -2.3, "tensor": [[-2.11, 0, 0], [0, -2.11, 0], [0, 0, -2.69]]}], "infrared_active_frequencies_cm-1": [33, 82, 212, 293, 331, 351, 541, 632], "permittivity_that_each_adds": [0.0, 0.12, 0.0, 0.0, 1.75, 3.3, 0.97, 0.02], "other_optical_frequencies_cm-1": [57, 185, 355, 366, 647, 686], "highest_polar_longitudinal_frequency_cm-1": 682}, "ground_state": {"method": "r²SCAN+U", "program": "dft", "energy_above_hull_meV_per_atom": 2, "magnetic_order": "antiferromagnetic"}, "notes_on_the_results": {"notes": ["Of the 6.17 that the ions add to the mean permittivity, 3.30 comes from the vibration at 351 cm⁻¹ (kinetic energy 72% O and 26% Ga), 1.75 from that at 331 cm⁻¹ (66% O and 31% Fe) and 0.97 from that at 541 cm⁻¹ (82% O). The lowest vibration that adds 0.1 or more is at 82 cm⁻¹ (46% Ag, 20% Ga, 20% Fe and 13% O), and adds 0.12. The polar vibrations' mean frequency, weighted by what each adds and taken over inverse squares, is 310 cm⁻¹.", "The lowest optical vibration's kinetic energy is 34% Ga, 33% Fe and 33% O, and the highest one's 96% O.", "Where the gap without exact exchange is narrow or closed, as it is here, HSE06's electronic permittivity can be far off.", "The structure's symmetry forbids piezoelectricity.", "For comparison, the crystal was relaxed again and calculated wholly in PBEsol, with a U of 3.5 eV on Fe. Its volume there is 0.9% smaller. Its gap on the k-mesh is then 0.89 eV. That gives a mean electronic permittivity of 7.61 and a static one of 14.2, with the lowest vibration at 36 cm⁻¹. That relaxation, and any run in PBEsol with phonons or Berry phases, count in this record's times, but not in its values."]}, "run_times": {"this_property": ["r²SCAN+U finite-difference Γ-point phonons with their ground state (32 atoms, 60 k-points, spin-polarised): 26 min on 16 vCPUs (Intel Xeon).", "r²SCAN+U single point with Berry-phase polarisation, 33 runs (32 atoms, 144 k-points, spin-polarised): 45 s to 3.9 min each on 16 vCPUs, summing to 77 min.", "HSE06 single point (32 atoms, 24 k-points, spin-polarised): 80 s on 16 vCPUs (AMD EPYC).", "HSE06 DFPT permittivity and Born charges with their ground state (32 atoms, 24 k-points, further k-points of its own for the field's response, spin-polarised): 46 min on 32 vCPUs (AMD EPYC).", "PBEsol+U single point (32 atoms, 24 k-points, spin-polarised): 24 s on 4 vCPUs (AMD EPYC).", "PBEsol+U single point, 2 runs (32 atoms, spin-polarised): 21 s (96 k-points) and 30 s (128 k-points) on 16 vCPUs.", "PBEsol+U relaxation (32 atoms, 56 k-points, spin-polarised, 5 steps): 24 s on 16 vCPUs (AMD EPYC).", "PBEsol+U single point with band energies, 3 runs (32 atoms, 96 k-points, spin-polarised): from 20 s (bands at 17 k-points) to 58 s (bands at 122 k-points) on 16 vCPUs (AMD EPYC), summing to 1.9 min.", "PBEsol+U DFPT Γ-point phonons, permittivity and Born charges with their ground state (32 atoms, 60 k-points, further k-points of its own for the field's response, spin-polarised): 7.6 min on 16 vCPUs (Intel Xeon).", "Together these used 55 vCPU-hours."]}}